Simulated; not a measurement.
{"formula": "SiC", "space_group": "P3m1", "property": "Seebeck coefficient against doping and temperature", "of": {"carriers": "electrons"}, "method": {"name": "Boltzmann equation at a constant relaxation time, on r²SCAN's bands with spin–orbit coupling", "program": "The DFT code and BoltzTraP2 26.3.1", "known_error": "In our only tests with gaps over 1 eV in r²SCAN, on three oxides and TiCoSb, whose gaps reach 2.2 eV, it fell short of all 14 measured coefficients, typically by a third. Our checks add no k-points between the lines that a note describes, so a value can occasionally be off by several times what they show, above all where many bands cross near an edge, as in a supercell."}, "notes": ["Each mass is that of one parabolic band with as many electrons and the same conductivity or Seebeck coefficient.", "While one sign of carrier conducts, the coefficient depends on how the relaxation time changes with energy, and not on its length. The second set of values has scattering in proportion to the density of states, which in doped crystals missed measurements by more, nearly always falling short, and sometimes had the wrong sign.", "The highest power factor is sought among the dopings of 10¹⁷ to 10²¹ per cm³ that give the coefficient the carriers' own sign, and leave the Fermi level within 0.5 eV of the gap.", "Doping only moves the Fermi level in the static crystal's bands, which is crude at 10²¹ per cm³. Phonon drag and polarons are left out, and whether the crystal can be so doped or so heated isn't calculated.", "The remaining notes are on the crystal's structure and ground state.", "The gap in r²SCAN is typically 20 to 30% too narrow, by our tests."], "caution": "Some of these results are doubtful; see the notes after them.", "values": {"net_doping_per_cm3": [1e+18, 1e+19, 1e+20, 1e+21], "seebeck_coefficient_microvolt_per_K": {"300 K": [-464, -268, -106, -24], "600 K": [-558, -361, -177, -53], "900 K": [-614, -416, -226, -84]}, "seebeck_coefficient_with_scattering_by_density_of_states_microvolt_per_K": {"300 K": [-430, -233, -65, -6], "600 K": [-507, -310, -129, -18], "900 K": [-560, -362, -175, -34]}, "seebeck_coefficient_by_axis_microvolt_per_K": {"a": {"300 K": [-465, -269, -106, -24], "600 K": [-559, -362, -178, -54], "900 K": [-616, -418, -228, -84]}, "c": {"300 K": [-427, -240, -95, null], "600 K": [-521, -325, null, null], "900 K": [null, null, null, null]}}, "conductivity_over_relaxation_time_1e18_per_ohm_m_s": {"300 K": [0.059, 0.58, 5.7, 48], "600 K": [0.056, 0.56, 5.5, 48], "900 K": [0.054, 0.54, 5.3, 48]}, "conductivity_over_relaxation_time_by_axis_1e18_per_ohm_m_s": {"a": {"300 K": [0.084, 0.84, 8.2, 72], "600 K": [0.082, 0.81, 8.0, 72], "900 K": [0.079, 0.79, 7.8, 71]}, "c": {"300 K": [0.0077, 0.071, 0.64, null], "600 K": [0.0058, 0.057, null, null], "900 K": [null, null, null, null]}}, "fermi_level_above_the_conduction_band_bottom_eV": {"300 K": [-0.08, -0.01, 0.09, 0.4], "600 K": [-0.21, -0.09, 0.06, 0.4], "900 K": [-0.36, -0.18, 0.02, 0.38]}, "conductivity_mass_in_electron_masses": {"300 K": [0.48, 0.48, 0.5, 0.58], "600 K": [0.5, 0.5, 0.51, 0.58], "900 K": [0.52, 0.52, 0.53, 0.59]}, "seebeck_mass_in_electron_masses": {"300 K": [0.79, 0.79, 0.83, 0.79], "600 K": [0.82, 0.82, 0.85, 0.9], "900 K": [0.85, 0.85, 0.86, 0.97]}, "highest_power_factor_over_relaxation_time_1e10_W_per_m_K2_s": {"300 K": 6.3, "600 K": 18, "900 K": null}, "doping_at_that_power_factor_per_cm3": {"300 K": 9e+19, "600 K": 2e+20, "900 K": null}, "seebeck_coefficient_at_that_power_factor_microvolt_per_K": {"300 K": -110, "600 K": -128, "900 K": null}, "with_a_coefficient_of_at_least_100_microvolt_per_K": {"highest_power_factor_over_relaxation_time_1e10_W_per_m_K2_s": {"900 K": 33}, "doping_at_that_power_factor_per_cm3": {"900 K": 4e+20}, "seebeck_coefficient_at_that_power_factor_microvolt_per_K": {"900 K": -133}}, "gap_of_these_bands_eV": 2.34}, "structure": {"cell": {"a": 3.078, "c": 47.85}, "sites": [["Si", "1a", 0, 0, 0], ["Si", "1a", 0, 0, 0.1053], ["Si", "1a", 0, 0, 0.2106], ["Si", "1a", 0, 0, 0.3159], ["Si", "1a", 0, 0, 0.5264], ["Si", "1a", 0, 0, 0.6842], ["Si", "1a", 0, 0, 0.8947], ["Si", "1b", "1/3", "2/3", 0.0527], ["Si", "1b", "1/3", "2/3", 0.2632], ["Si", "1b", "1/3", "2/3", 0.4211], ["Si", "1b", "1/3", "2/3", 0.6316], ["Si", "1b", "1/3", "2/3", 0.7368], ["Si", "1b", "1/3", "2/3", 0.8421], ["Si", "1c", "2/3", "1/3", 0.1579], ["Si", "1c", "2/3", "1/3", 0.3684], ["Si", "1c", "2/3", "1/3", 0.4737], ["Si", "1c", "2/3", "1/3", 0.579], ["Si", "1c", "2/3", "1/3", 0.7895], ["Si", "1c", "2/3", "1/3", 0.9474], ["C", "1a", 0, 0, 0.0395], ["C", "1a", 0, 0, 0.1447], ["C", "1a", 0, 0, 0.25], ["C", "1a", 0, 0, 0.3553], ["C", "1a", 0, 0, 0.5659], ["C", "1a", 0, 0, 0.7238], ["C", "1a", 0, 0, 0.9342], ["C", "1b", "1/3", "2/3", 0.0922], ["C", "1b", "1/3", "2/3", 0.3028], ["C", "1b", "1/3", "2/3", 0.4607], ["C", "1b", "1/3", "2/3", 0.671], ["C", "1b", "1/3", "2/3", 0.7763], ["C", "1b", "1/3", "2/3", 0.8816], ["C", "1c", "2/3", "1/3", 0.1975], ["C", "1c", "2/3", "1/3", 0.4079], ["C", "1c", "2/3", "1/3", 0.5132], ["C", "1c", "2/3", "1/3", 0.6185], ["C", "1c", "2/3", "1/3", 0.8291], ["C", "1c", "2/3", "1/3", 0.987]], "relaxed_in": "r²SCAN", "starting_structure": "a measured one from the Crystallography Open Database"}, "ground_state": {"method": "r²SCAN", "program": "dft", "energy_above_hull_meV_per_atom": 0, "magnetic_order": "none"}, "notes_on_the_results": {"notes": ["The bands have a gap of 2.34 eV, against a gap of 2.34 eV without spin–orbit coupling.", "The sums count the calculated bands' states within 1.2 eV of the band edges, with BoltzTraP2's limit on the Fermi function's argument (fd._FD_XMAX) set to 60. For the second set, our script finds the mean squared velocity at each energy in bins of 0.005 meV, on up to eight randomly shifted k-meshes.", "BoltzTraP2 interpolated the bands from 309 k-points that symmetry leaves distinct, and misses further points near the edges by about 7 meV. The crystal's lattice planes lie up to 47.9 Å apart, so each k-point near a band edge was put on a line of 16 across the zone, at right angles to those planes. As a check, the sums were repeated with lines of half as many, and with a Fourier series that is smoother from one line to the next, each time with other random shifts. That changes the given tables of Seebeck coefficients and conductivities by 5% or less, with a coefficient's size taken as at least 86 μV/K and at most 500. Any that it changes by over 5%, or doesn't give, is null, as is an axis's coefficient wherever its conductivity is. So is any mass or power factor that rests on one, or itself changes by over 10%, or whose best doping isn't settled.", "The values without an axis are for grains of all orientations side by side. It can conduct under 5% as well along c as it does at best, so the coefficient there is of little use."]}, "run_times": {"this_property": ["r²SCAN+SOC single point with band energies, 3 runs (38 atoms, 64 k-points): from 43 s (bands at 19 k-points) to 1.8 min (bands at 55 k-points) on 16 vCPUs (Intel Xeon), summing to 3.2 min.", "r²SCAN+SOC single point with band energies, 2 runs (38 atoms, 64 k-points): 4.5 min (bands at 130 k-points) and 6.7 min (bands at 131 k-points) on 16 vCPUs (Intel Xeon).", "BoltzTraP2, band interpolation and Boltzmann transport, 3 runs (38 atoms, 90 bands): from 3.5 min (161 irreducible k-points) to 21 min (309 irreducible k-points) on 4 vCPUs (Intel Xeon), summing to 37 min.", "Together these used 6.3 vCPU-hours."]}}